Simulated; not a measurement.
{"series": "H replaced by Br (1/2 for each (1×1) cell), on H-ended (100) faces of the class: group IV", "what_changes": "the material, and with it the slab's cell and thickness", "about": "These values are gathered from the members' own records, and the series may have further members that aren't given here. A pair of members is compared in the methods that have both. The methods disagree on it if two put it in opposite orders, each by more than any stated margin, and it's otherwise too close to tell if one is within that margin. Signs are counted likewise. A percentage is null where the mean size is within the margin. Agreement between methods doesn't show that they're right.", "quantities": [{"quantity": "the mean energy of H(surface) + HBr(g) → Br(surface) + H₂(g), in eV", "methods_and_checks": ["r²SCAN+rVV10, on the lowest structures that a search on learned potentials and DFT's relaxations found. A mean or a change counts from the starting surface. RPBE, rev-vdW-DF2 and HSE06 are single points on the r²SCAN+rVV10 structures and lattice, and of those only rev-vdW-DF2 has dispersion. The cell keeps the untreated lattice, so a modified layer can be strained. Energies have no zero-point, thermal or spin–orbit terms, and none is a barrier. Against measurements, r²SCAN+rVV10 overbound atoms on metals by a mean 12% of their bonds (28% for halogens), where RPBE erred by 5%, and its shifts of levels were off by 38%. Both missed our marks. No binding energy was checked on a semiconductor."], "members": [{"member": "Ge(100)-(2×1), with one H on each dimer atom, at 3.1 per nm²", "note": "The added atoms lie on the surface, and break none of its back bonds.", "r²SCAN+rVV10": -0.87, "RPBE": -0.68, "rev-vdW-DF2": -0.89, "HSE06": -0.66}, {"member": "Si(100)-(2×1), with one H on each dimer atom, at 3.4 per nm²", "note": "The added atoms lie on the surface, and break none of its back bonds.", "r²SCAN+rVV10": -0.91, "RPBE": -0.68, "rev-vdW-DF2": -0.91, "HSE06": -0.7}, {"member": "Si₀.₅Ge₀.₅(100)-(2×1), with one H on each dimer atom, at 3.3 per nm²", "note": "The added atoms lie on the surface, and break none of its back bonds.", "r²SCAN+rVV10": -0.93, "RPBE": -0.7, "rev-vdW-DF2": -0.92, "HSE06": -0.71}, {"member": "diamond(100)-(2×1), with one H on each dimer atom, at 7.9 per nm²", "note": "The added atoms lie on the surface, and break none of its back bonds.", "r²SCAN+rVV10": 0.78, "RPBE": 1.3, "rev-vdW-DF2": 0.73, "HSE06": 1.15}], "agreement": {"margin": 0.03, "all methods": {"on_each_member's_sign": {"agree": 4, "disagree": 0}, "on_each_pair's_order": {"agree": 3, "disagree": 0, "too_close_to_tell": 3}}, "RPBE against r²SCAN+rVV10": {"on_each_member's_sign": {"agree": 4, "disagree": 0}, "on_each_pair's_order": {"agree": 3, "disagree": 0, "too_close_to_tell": 3}, "mean_difference": 0.292, "mean_absolute_difference_as_percent_of_the_mean_size": 33.5, "mean_absolute_difference_in_changes_between_members_as_percent_of_their_mean_size": 19.1}, "rev-vdW-DF2 against r²SCAN+rVV10": {"on_each_member's_sign": {"agree": 4, "disagree": 0}, "on_each_pair's_order": {"agree": 3, "disagree": 0, "too_close_to_tell": 3}, "mean_difference": -0.015, "mean_absolute_difference_as_percent_of_the_mean_size": 2.3, "mean_absolute_difference_in_changes_between_members_as_percent_of_their_mean_size": 3.9}, "HSE06 against r²SCAN+rVV10": {"on_each_member's_sign": {"agree": 4, "disagree": 0}, "on_each_pair's_order": {"agree": 5, "disagree": 0, "too_close_to_tell": 1}, "mean_difference": 0.253, "mean_absolute_difference_as_percent_of_the_mean_size": 28.9, "mean_absolute_difference_in_changes_between_members_as_percent_of_their_mean_size": 9.5}}}, {"quantity": "the rise of the vacuum level over the slab's inside, in eV", "methods_and_checks": ["r²SCAN+rVV10, on the lowest structures that a search on learned potentials and DFT's relaxations found. A mean or a change counts from the starting surface. RPBE, rev-vdW-DF2 and HSE06 are single points on the r²SCAN+rVV10 structures and lattice, and of those only rev-vdW-DF2 has dispersion. The cell keeps the untreated lattice, so a modified layer can be strained. Energies have no zero-point, thermal or spin–orbit terms, and none is a barrier. Against measurements, r²SCAN+rVV10 overbound atoms on metals by a mean 12% of their bonds (28% for halogens), where RPBE erred by 5%, and its shifts of levels were off by 38%. Both missed our marks. No binding energy was checked on a semiconductor."], "members": [{"member": "Ge(100)-(2×1), with one H on each dimer atom, at 3.1 per nm²", "r²SCAN+rVV10": 0.93, "RPBE": 0.87, "rev-vdW-DF2": 0.86, "HSE06": 0.97}, {"member": "Si(100)-(2×1), with one H on each dimer atom, at 3.4 per nm²", "r²SCAN+rVV10": 0.65, "RPBE": 0.6, "rev-vdW-DF2": 0.6, "HSE06": 0.7}, {"member": "Si₀.₅Ge₀.₅(100)-(2×1), with one H on each dimer atom, at 3.3 per nm²", "r²SCAN+rVV10": 0.59, "RPBE": 0.55, "rev-vdW-DF2": 0.55, "HSE06": 0.64}, {"member": "diamond(100)-(2×1), with one H on each dimer atom, at 7.9 per nm²", "r²SCAN+rVV10": 2.07, "RPBE": 1.94, "rev-vdW-DF2": 1.89, "HSE06": 2.07}], "agreement": {"margin": 0.03, "all methods": {"on_each_member's_sign": {"agree": 4, "disagree": 0}, "on_each_pair's_order": {"agree": 6, "disagree": 0}}, "RPBE against r²SCAN+rVV10": {"on_each_member's_sign": {"agree": 4, "disagree": 0}, "on_each_pair's_order": {"agree": 6, "disagree": 0}, "mean_difference": -0.07, "mean_absolute_difference_as_percent_of_the_mean_size": 6.6, "mean_absolute_difference_in_changes_between_members_as_percent_of_their_mean_size": 5.9}, "rev-vdW-DF2 against r²SCAN+rVV10": {"on_each_member's_sign": {"agree": 4, "disagree": 0}, "on_each_pair's_order": {"agree": 6, "disagree": 0}, "mean_difference": -0.085, "mean_absolute_difference_as_percent_of_the_mean_size": 8.0, "mean_absolute_difference_in_changes_between_members_as_percent_of_their_mean_size": 9.3}, "HSE06 against r²SCAN+rVV10": {"on_each_member's_sign": {"agree": 4, "disagree": 0}, "on_each_pair's_order": {"agree": 6, "disagree": 0}, "mean_difference": 0.035, "mean_absolute_difference_as_percent_of_the_mean_size": 3.3, "mean_absolute_difference_in_changes_between_members_as_percent_of_their_mean_size": 3.4}}}]}